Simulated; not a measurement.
{"formula": "BeTe", "space_group": "F-43m", "property": "an insulator's quasiparticle gap, as photoemission measures it", "method": {"name": "G₀W₀, starting from the crystal as relaxed in r²SCAN", "program": "dft", "settings": {"start": "PBE"}, "as_run": ["G₀W₀ from PBE, by the DFT code, on the structure that r²SCAN relaxed in the DFT code, with the screening's full dependence on frequency and without spin–orbit coupling or phonons."], "by_quantity": ["band gap, least direct gap: G₀W₀ from PBE"], "in_general": "One step of many-body perturbation theory corrects a starting functional's band edges for screened exchange and correlation. Excitons, phonons and spin–orbit coupling, which usually lower absorption edges, are left out. Started from r²SCAN it averaged 0.1 eV above 24 simple solids' measured gaps, and started from HSE06 0.3, scattering by 0.2. From r²SCAN, shallow filled d levels left gaps too narrow, by 1.4 eV in CuCl and 0.5 in ZnO, probably partly because our basis is incomplete. The DFT code calculates the quasiparticle levels. Our own scripts extrapolate them in plane waves and k-points, interpolate the corrections onto the crystal's denser bands, and for heavy atoms may estimate spin–orbit coupling from its effect in r²SCAN.", "caveats": ["One step of GW depends on its start. From PBE it usually leaves gaps too narrow, most with shallow filled d levels, or where it more than doubles PBE's gap."]}, "notes": ["G₀W₀ from PBE, by the DFT code, on the structure that r²SCAN relaxed in the DFT code, with the screening's full dependence on frequency and without spin–orbit coupling or phonons."], "structure": {"cell": {"a": 5.658}, "sites": [["Be", "4a", 0, 0, 0], ["Te", "4c", 0.25, 0.25, 0.25]], "relaxed_in": "r²SCAN", "starting_structure": "a calculated one from the Materials Project"}, "values": {"band_gap_by_G₀W₀_from_PBE_in_eV": 3.08, "least_direct_gap_by_G₀W₀_from_PBE_in_eV": 4.88, "excess_of_the_least_direct_gap_over_the_band_gap_by_G₀W₀_from_PBE_in_eV": 1.81}, "notes_on_the_results": {"notes": ["Band gap by G₀W₀: 3.08 eV, indirect, from Γ to X. The least direct gap is 4.88 eV, at Γ.", "In PBE, G₀W₀'s two edge states lie 2.02 eV apart. With bare exact exchange in place of PBE's exchange and correlation they would lie 7.6 eV apart, so screening takes back 4.5 eV. The quasiparticles' weights Z are 0.79 at the top and 0.80 at the bottom.", "Convergence: 128 k-points, with the screening and the empty bands cut off at 100 eV, give an unconverged 2.78 eV. Extrapolating the mesh, from 64 and 128 points, changes that by +0.06 eV. Extrapolating the basis, by runs with harder PAW files and cutoffs of up to 600 eV on a coarser mesh, changes it by +0.24 eV. The numerical error is about ±0.07 eV, mostly from the basis.", "Spin–orbit coupling narrows r²SCAN's gap by 0.29 eV."], "on_the_method": {"caveats": ["The numerical error is about ±0.07 eV, mostly from the basis."], "uncertainty_of_the_calculation": {"band gap": "0.07 eV"}}}, "run_times": {"this_calculation": ["G₀W₀@PBE quasiparticle energies with their ground state, 6 runs (2 atoms): from 3 s (2×2×2 k-mesh, 112 bands, 100 eV screening cutoff) to 2.0 min (2×2×2 k-mesh, 1,521 bands, 600 eV screening cutoff) on 4 vCPUs (AMD EPYC), summing to 3.2 min.", "r²SCAN single point with band energies (2 atoms, 6×6×6 k-mesh, bands at 9 k-points): 1 s on 4 vCPUs (Intel Xeon).", "r²SCAN+SOC single point with band energies (2 atoms, 6×6×6 k-mesh, with a search for the band edges over many further k-points): 15 s on 4 vCPUs (Intel Xeon).", "Together these used 14 vCPU-minutes."]}}